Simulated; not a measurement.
{"formula": "RaPo", "space_group": "Fm-3m", "property": "spin–orbit splittings at the band edges", "method": {"name": "r²SCAN with spin–orbit coupling", "program": "dft", "known_error": "In our tests on 11 semiconductors with no atom heavier than tellurium, r²SCAN's split-off energies were typically 5% under the measured ones (in Carrier and Wei, arXiv:cond-mat/0403409), while its gaps are usually too narrow, and its spin splittings have had only one test against measurement (Sakano et al., arXiv:1205.3005)."}, "notes": ["The bands, and so the gap, were made self-consistent with spin–orbit coupling, with no atom moved.", "The crystal has an inversion, which with time reversal keeps every level twofold, so no band's spins are split.", "The remaining notes are on the crystal's structure and ground state.", "Nearly all the compounds of Po and Ra from which the hull is built are copies of like elements' compounds, so a missing competing phase is likelier than usual.", "Without spin–orbit coupling, the gap in r²SCAN+rVV10 of a compound of Pb, Bi or Po can be far wider than the real one, as it is in PbTe and Bi₂Te₃.", "With spin–orbit coupling a gap in r²SCAN+rVV10 is usually too narrow, so it needn't be nearer the real one than the gap without."], "values": {"r²SCAN_gap_without_the_coupling_eV": 2.04, "r²SCAN_gap_with_the_coupling_eV": 1.33, "valence_top_at": "Γ", "conduction_bottom_at": "X", "valence_split_off_energy_eV": 2.51, "valence_spin_splitting_meV": 0, "valence_spin_splitting_coefficient_α_eV_Å": 0, "conduction_spin_splitting_meV": 0, "conduction_spin_splitting_coefficient_α_eV_Å": 0}, "structure": {"cell": {"a": 7.348}, "sites": [["Ra", "4a", 0, 0, 0], ["Po", "4b", 0.5, 0.5, 0.5]], "relaxed_in": "r²SCAN+rVV10", "starting_structure": "a guess, made by putting other elements into another crystal's structure, with its cell estimated from like compounds, by learned potentials and a fit to DFT's volumes"}, "ground_state": {"method": "r²SCAN+rVV10", "program": "dft", "energy_above_hull_meV_per_atom": 0, "magnetic_order": "none"}, "notes_on_the_results": {"notes": ["Without the coupling, the valence edge at Γ is a threefold level. With it, the edge there is fourfold, counting spins, and a twofold level lies 2.51 eV lower, which is the split-off energy.", "Without the coupling, the conduction edge isn't a threefold level that lies clear of the other bands, so it gets no split-off energy."]}, "run_times": {"this_property": ["r²SCAN single point, 2 runs (2 atoms): 2 s (5×5×5 k-mesh) and 3 s (7×7×7 k-mesh) on 4 vCPUs (AMD EPYC).", "r²SCAN single point with band energies, 2 runs (2 atoms, 5×5×5 k-mesh): 2 s (bands at 5 k-points) and 3 s (bands at 30 k-points) on 4 vCPUs (AMD EPYC).", "r²SCAN+SOC single point with band energies (2 atoms, 5×5×5 k-mesh, with a search for the band edges over many further k-points): 19 s on 4 vCPUs (AMD EPYC).", "Together these used 1.9 vCPU-minutes."]}}